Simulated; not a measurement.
{"formula": "GeSi7", "space_group": "P-43m", "property": "point defect", "of": {"defect": "C on Ge's site"}, "method": {"name": "r²SCAN supercell at one k-point, searched from several starting structures in PBEsol, corrected for its size, and set against HSE06's band edges", "program": "VASP 6.6.1, with our DFT code for the band edges and the permittivity, and pydefect 0.10.1 for the correction", "known_error": "This sort of defect wasn't checked systematically, but donors' levels deeper than 0.1 eV were 0.4 eV from measured ones on average, and anion vacancies' 0.6 eV; formation energies were 0.5 eV off for Schottky and Frenkel pairs, nearly all in halides, and a like calculation of neutral oxygen vacancies was 0.8 eV off."}, "notes": ["An electron that might trap itself beside it wasn't sought. Only the nearest neighbours are listed, so longer bonds may be left out."], "caution": "Some of these results are doubtful; see the notes after them.", "values": {"host_band_gap_eV": 0.97, "stable_charges": [0], "transition_levels": [], "formation_energy_with_fermi_level_at_valence_band_top_eV": {"0": 2.04}, "formation_energy_with_fermi_level_in_mid_gap_eV": 2.04, "growth_for_these_energies": {"favours_the_defect": "most", "chemical_potentials_from_elements_at_0_K_eV": {"C": -0.6, "Ge": 0.0}, "in_equilibrium_with": ["elemental Si", "solid SiC from the Materials Project"]}}, "structure": {"cell": {"a": 5.469}, "sites": [["Ge", "1a", 0, 0, 0], ["Si", "3c", 0, 0.5, 0.5], ["Si", "4e", 0.2525, 0.2525, 0.2525]], "relaxed_in": "r²SCAN", "starting_structure": "a calculated one from the Materials Project"}, "ground_state": {"method": "r²SCAN", "program": "our DFT code", "energy_above_hull_meV_per_atom": 4, "magnetic_order": "none"}, "notes_on_the_results": {"notes": ["Charges from +2 to −2 were calculated, in a supercell of 48 atoms whose images lie 9.5 Å apart. There, at one mean-value k-point, away from Γ, VASP relaxed 14 defect structures with PBEsol, and then, with r²SCAN, the best at each charge that the defect held. A relaxation stops, often at its first step in the second functional, once it is predicted to gain under 4 meV more in the first or 8 meV in the second, and that gain is counted. One that runs out of steps may have up to 50 meV left. The size correction (after Kumagai and Oba) uses a static permittivity of 12.0.", "Aligned by the mean electrostatic potential, HSE06's valence-band top lies 0.25 eV below r²SCAN's, and its conduction-band bottom 0.11 eV above r²SCAN's, whose gap is 0.61 eV with the supercell's settings. Unless it is said below, a deep level stays put while those edges move, so its depth changes by that edge's shift.", "The defect is neutral at every Fermi level, with no level in the gap.", "At a charge of 0, it has 4 Si at 2.01 Å, where Ge had 4 Si at 2.39 Å.", "These energies put the crystal 4 meV per atom above its competing phases of other formulas, which is within the functional's error, so it is taken as level with them, which narrows the chemical potentials' range or fixes them.", "With the Fermi level at the valence-band top, the formation energy is 10.33 eV at a charge of +2. By these runs that charge is never stable, and in a larger cell the defect may not keep it.", "The remaining notes are on the crystal's structure and ground state.", "At its size, the gap in r²SCAN is typically 20 to 40% too narrow, by our tests, and can be under half the real one."]}, "run_times": {"this_property": ["Our DFT code, r²SCAN single point (8 atoms, 54 k-points): 7 s on 4 vCPUs (Intel Xeon Platinum 8259CL).", "Our DFT code, HSE06 single point with band energies (8 atoms, 5×5×5 k-mesh, bands at 1 k-point): 12 s on 16 vCPUs (AMD EPYC).", "Our DFT code, r²SCAN single point with band energies (8 atoms, 108 k-points, bands at 4 k-points): 5 s on 4 vCPUs (AMD EPYC).", "Our DFT code, r²SCAN DFPT Γ-point phonons, permittivity and Born charges with their ground state (8 atoms, 256 k-points, further k-points of its own for the field's response): 77 s on 4 vCPUs (Intel Xeon 6975P-C).", "pydefect, finite-size charge corrections, 13 runs: 2 to 3 s each on 4 vCPUs (AMD EPYC), summing to 28 s.", "Its runs, timed or not, include those on the perfect crystal, and any on an element, but not those behind its hull of competing phases."]}}